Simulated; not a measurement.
{"formula": "RuHBr4", "space_group": "C2/c", "property": "electric field gradients and quadrupole couplings", "method": {"name": "r²SCAN+rVV10", "program": "dft", "known_error": "In our tests on 74 crystals, none a known magnet or with a U, 83 quadrupole couplings lay typically 10% from the measured ones, but small ones can be far off, and in four salts with nearly degenerate d orbitals Fe's Mössbauer splittings were mostly 1.6 to 3 times too large."}, "notes": ["The gradients are for atoms at rest. Vzz is the tensor's principal value of largest size. A coupling is the size of eQVzz/h, for the isotope's tabulated quadrupole moment Q (Stone, IAEA, INDC(NDS)-0833, 2021). A site's number counts its element's sites in the structure's order.", "The gradients are those of the magnetic state, whose order, uneven filling of the orbitals or slight distortion can give a site a gradient or an asymmetry that the structure's symmetry forbids. Where it makes a site's atoms differ, the largest is given. An NQR line leaves out the hyperfine field of that order, which would split it.", "Our tests had no ²H.", "The remaining notes are on the crystal's structure and ground state.", "Without a U, the gap in r²SCAN+rVV10 of a compound with moments on an open d shell can be several times too narrow.", "r²SCAN+rVV10 can choose the wrong magnetic order, or give one to a crystal that really has none."], "caution": "The crystal's structure or ground state is in some doubt; see the notes after the results.", "values": {"sites": {"Ru": {"Vzz_1e21_V_per_m2": -17.3, "asymmetry": 0.04, "isotope": "101Ru", "quadrupole_coupling_size_MHz": 192, "highest_NQR_line_MHz": 57.6}, "H": {"Vzz_1e21_V_per_m2": 0.44, "asymmetry": 0.04, "isotope": "2H", "quadrupole_coupling_size_MHz": 0.031, "highest_NQR_line_MHz": 0.023}, "Br1": {"Vzz_1e21_V_per_m2": -31.7, "asymmetry": 0.46, "Vzz_axis": "at 90° to its shortest bond (to Ru)", "isotope": "79Br", "quadrupole_coupling_size_MHz": 237, "highest_NQR_line_MHz": 123}, "Br2": {"Vzz_1e21_V_per_m2": -32.1, "asymmetry": 0.71, "Vzz_axis": "at 89° to the line to its nearest atom, an H", "isotope": "79Br", "quadrupole_coupling_size_MHz": 240, "highest_NQR_line_MHz": 130}}}, "structure": {"cell": {"a": 5.819, "b": 17.64, "c": 6.468, "beta": 93.21}, "sites": [["Ru", "4e", 0, 0.0508, 0.25], ["H", "4e", 0, 0.6496, 0.25], ["Br", "8f", 0.2361, 0.0476, 0.5886], ["Br", "8f", 0.2458, 0.1531, 0.1045]], "relaxed_in": "r²SCAN+rVV10", "starting_structure": "a calculated one from the Alexandria database"}, "ground_state": {"method": "r²SCAN+rVV10", "program": "dft", "energy_above_hull_meV_per_atom": 46, "magnetic_order": "antiferromagnetic", "kind_of_order_is_decided_in_this_method": false}, "notes_on_the_results": {"notes": ["By Löwdin's projections, Br1's p orbital along the axis of Vzz holds 1.91 electrons, and the two across it 1.65 each on average; Br2's p orbital along the axis of Vzz holds 1.95 electrons, and the two across it 1.64 each on average. These counts move charge from anions to cations, so they compare only between sites with like neighbours, and to about 0.03 electron. In our tests such counts followed large changes of a gradient, but not always those of about 10%.", "The remaining notes are on the crystal's structure and ground state.", "The magnetic order is undecided, since the lowest states are too close to rank with confidence.", "The gap depends on the order: in r²SCAN+rVV10 and on the same k-points, another state, with a net moment of 1.0 μB per formula unit, has a gap that is 0.15 eV narrower.", "The ground state leaves out spin–orbit coupling, which is strong on Ru, and can change or remove the moments, and with them the order and any gap."]}, "run_times": {"this_property": ["r²SCAN+rVV10 single point with electric field gradients (24 atoms, 72 k-points, spin-polarised): 49 s on 16 vCPUs (Intel Xeon).", "r²SCAN+rVV10 single point (24 atoms, 72 k-points, spin-polarised): 73 s on 16 vCPUs (Intel Xeon).", "Together these used 33 vCPU-minutes."]}}